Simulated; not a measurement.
{"formula": "Li3V(HPO4)(PO4)(OH)", "space_group": "C2/m", "property": "Bader charges", "method": {"name": "r²SCAN+U (U = 1 eV on V), with Bader's analysis of the density", "program": "our DFT code", "known_error": "In our tests on over 100 crystals, our DFT code's and VASP's mean charges of an element differed by 0.01 e in the median, and by about 0.3 e at most, in perchlorates, where our DFT code's match a calculation with all the electrons."}, "notes": ["Sites are numbered by element in the order of the structure's list, and are given only where an element's atoms differ by 0.05 e or more.", "A Bader charge is not an oxidation state: in a salt it's usually smaller, and in an alloy it also counts how the atoms share the space.", "Our own script averages the atoms' charges, and gives any maximum of the density on a bond between two like atoms of a non-metal or metalloid to those atoms.", "The remaining notes are on the crystal's structure and ground state.", "In our tests on oxides, the gap in r²SCAN with a U missed measured ones by 0.5 eV on average, and was about as often too wide as too narrow.", "r²SCAN+U can choose the wrong magnetic order, or give one to a crystal that really has none."], "caution": "The crystal's structure or ground state is in some doubt; see the notes after the results.", "structure": {"cell": {"a": 14.339, "b": 7.128, "c": 6.667, "beta": 94.2}, "sites": [["Li", "4e", 0.25, 0.25, 0], ["Li", "4h", 0, 0.2313, 0.5], ["Li", "4i", 0.3776, 0, 0.8001], ["V", "4f", 0.25, 0.25, 0.5], ["H", "4i", 0.0518, 0, 0.8616], ["H", "4i", 0.1926, 0, 0.7269], ["P", "4i", 0.1224, 0, 0.1869], ["P", "4i", 0.3949, 0, 0.2657], ["O", "4i", 0.0292, 0, 0.2823], ["O", "4i", 0.114, 0, 0.95], ["O", "4i", 0.2402, 0, 0.6307], ["O", "4i", 0.3365, 0, 0.0633], ["O", "4i", 0.4997, 0, 0.2566], ["O", "8j", 0.1303, 0.322, 0.6108], ["O", "8j", 0.1786, 0.1786, 0.2393]], "relaxed_in": "r²SCAN+U (U = 1 eV on V)", "starting_structure": "a calculated one from the Materials Project"}, "values": {"mean_charges_e": {"Li": 0.92, "V": 2.02, "H": 0.64, "P": 3.88, "O": -1.54}, "charges_of_unlike_sites_e": {"H1": 0.68, "H2": 0.61, "O1": -1.57, "O2": -1.51, "O3": -1.29, "O4": -1.63, "O5": -1.62, "O6": -1.54, "O7": -1.56}, "mean_basin_volumes_Å3": {"Li": 3.4, "V": 7.8, "H": 1.5, "P": 2.8, "O": 15.8}}, "ground_state": {"method": "r²SCAN+U", "program": "our DFT code", "energy_above_hull_meV_per_atom": 35, "magnetic_order": "ferromagnetic", "kind_of_order_is_decided_in_this_method": false}, "notes_on_the_results": {"notes": ["The remaining notes are on the crystal's structure and ground state.", "The magnetic order is undecided, since the lowest states are too close to rank with confidence."]}, "run_times": {"this_property": ["Our DFT code, r²SCAN+U single point with Bader charges (34 atoms, 192 k-points, spin-polarised): 1.7 min on 16 vCPUs (Intel Xeon)."]}}